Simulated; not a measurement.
{"formula": "DyBi2O4Br", "space_group": "P4/mmm", "property": "orbital make-up of the electronic states", "method": {"name": "r²SCAN, with Löwdin's projections of the states", "program": "our DFT code", "known_error": "In our tests on 61 crystals, our DFT code and VASP agreed within 0.05 eV on a centre and 1 point on a share nine times in ten, but another choice of orbitals often changes a share by 10 to 60% of itself, and typically moves a centre by 0.1 eV, or by 0.3 for an early metal's d and 0.7 for a metal's p."}, "notes": ["Our DFT code projects the states on free atoms' orbitals, made orthogonal by Löwdin's method, and our own script averages over energy, so counts and shares are approximate.", "A shell's centre is the mean energy of the middle 80% of its filled states, over all its element's atoms, and its marks are the means around their 10% and 90% points. Its count includes its share of the bonds, so a formally empty shell has one too.", "What a shell has below the lowest energy that is counted, as in the 2s bands of N, O and F, is left out, so its count can be short.", "Energies are from the valence-band top, and states are counted down to −12 eV, or −17 for Bi 6s. A shell may have gaps between its marks, so its centre is a mean and needn't be a level. Weight in a distant band can pull a mark far out, and the centre too.", "The shares of the highest filled and the lowest empty state are means over any states that are degenerate with them. Those within 0.3 eV can differ, since a flatter band nearby can outweigh that state.", "The rest of the states lies in shells that aren't named, such as most elements' outer s, or in no orbital, as between the atoms. Most metals' empty p shells aren't projected on, so their neighbours' counts and shares take in part of that weight.", "The d shell of Dy is wide enough to take in part of the neighbours' states, so its weight in the filled states can be too high.", "These states are calculated without spin–orbit coupling, which would split Bi 6p and Br 4p.", "The remaining notes are on the crystal's structure and ground state.", "Dy is calculated as trivalent, with its 4f electrons held in the core, so their moment and levels are left out. Its PAW file is pslibrary's, regenerated with an added f projector that was set by agreement with VASP.", "The gap in r²SCAN is typically 20 to 30% too narrow, by our tests.", "With spin–orbit coupling a gap in r²SCAN is usually too narrow, so it needn't be nearer the real one than the gap without.", "The ground state's values with spin–orbit coupling are our DFT code's without it, plus the changes that VASP finds in r²SCAN, since our DFT code can't add it with our PAW files that hold 4f electrons in the core."], "caution": "The crystal's structure or ground state is in some doubt; see the notes after the results.", "values": {"filled_shells": {"Dy 5d": {"electrons_per_atom": 1.1, "centre_eV": -3.06, "lower_mark_eV": -4.9, "upper_mark_eV": -1.3}, "Bi 6s": {"electrons_per_atom": 1.7, "centre_eV": -8.31, "lower_mark_eV": -10.1, "upper_mark_eV": -1.3}, "Bi 6p": {"electrons_per_atom": 1.4, "centre_eV": -3.49, "lower_mark_eV": -4.7, "upper_mark_eV": -1.4}, "O 2p": {"electrons_per_atom": 5.0, "centre_eV": -2.42, "lower_mark_eV": -4.9, "upper_mark_eV": -0.9}, "Br 4p": {"electrons_per_atom": 5.6, "centre_eV": -1.73, "lower_mark_eV": -3.5, "upper_mark_eV": -0.8}}, "shares_within_0.3_eV_of_the_valence_band_top_percent": {"O 2p": 54, "Br 4p": 24, "Bi 6s": 13, "Bi 6p": 7, "Dy 5d": 1, "the rest": 1}, "shares_within_0.3_eV_of_the_conduction_band_bottom_percent": {"Bi 6p": 74, "Bi 6s": 3, "O 2p": 3, "Dy 5d": 3, "Br 4p": 2, "the rest": 15}, "shares_of_the_highest_filled_state_percent": {"O 2p": 51, "Br 4p": 25, "Bi 6s": 15, "Bi 6p": 8, "Dy 5d": 1, "the rest": 1}, "shares_of_the_lowest_empty_state_percent": {"Bi 6p": 77, "Bi 6s": 3, "Dy 5d": 3, "O 2p": 1, "the rest": 16}}, "structure": {"cell": {"a": 3.876, "c": 9.256}, "sites": [["Dy", "1a", 0, 0, 0], ["Bi", "2h", 0.5, 0.5, 0.2677], ["O", "4i", 0, 0.5, 0.1485], ["Br", "1b", 0, 0, 0.5]], "relaxed_in": "r²SCAN", "starting_structure": "a measured one from the Crystallography Open Database"}, "ground_state": {"method": "r²SCAN", "program": "our DFT code", "energy_above_hull_meV_per_atom": 0, "magnetic_order_without_4f_moments": "none"}, "notes_on_the_results": {"notes": ["The remaining notes are on the crystal's structure and ground state.", "The ground state's band edges weren't searched for again with spin–orbit coupling, so its gap with that may be too wide."]}, "run_times": {"this_property": ["Our DFT code, r²SCAN single point with density of states (8 atoms, 147 k-points, 1,176-point k-mesh for the density of states): 8 s on 16 vCPUs (AMD EPYC)."]}}